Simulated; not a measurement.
{"formula": "Y3TaO7", "space_group": "C222_1", "property": "pair of antisites", "of": {"defect": "Ta and Y on each other's sites", "charge": 0}, "method": {"name": "r²SCAN supercell, relaxed in a fixed cell", "program": "dft", "known_error": "It wasn't checked against measurement; in seven tests a larger cell changed it by up to 0.34 eV, and may change it by more where the two atoms aren't neighbours or leave their sites."}, "notes": ["Two nearby atoms of unlike elements, from among Ta and Y, were exchanged in a supercell of 88 atoms that repeats every 10.6 Å, and all atoms were relaxed in the fixed cell.", "Only the neutral defect was calculated, though in a crystal with a gap a charged one may cost less.", "An element's sites are numbered in the order in which the structure lists them.", "The values leave out spin–orbit coupling.", "The remaining notes are on the crystal's structure and ground state.", "In a wide-gap oxide of Ti, V, Nb, Ta, Mo or W, the gap in r²SCAN is typically 0 to 15% below the measured edge of absorption, by our tests."], "values": {"energy_to_exchange_two_nearby_atoms_eV": 1.57}, "structure": {"cell": {"a": 7.506, "b": 10.491, "c": 7.431}, "sites": [["Y", "4a", -0.0327, 0, 0], ["Y", "8c", 0.2328, 0.2675, 0.2579], ["Ta", "4a", 0.4982, 0, 0], ["O", "4b", 0, 0.1396, 0.25], ["O", "4b", 0, 0.4331, 0.25], ["O", "4b", 0, 0.8711, 0.25], ["O", "8c", 0.1803, 0.3717, 0.5423], ["O", "8c", 0.2046, 0.3772, 0.9755]], "relaxed_in": "r²SCAN", "starting_structure": "a measured one from the Crystallography Open Database"}, "ground_state": {"method": "r²SCAN", "program": "dft", "energy_above_hull_meV_per_atom": 0, "magnetic_order": "none"}, "notes_on_the_results": {"notes": ["The cheapest pair is Ta–Y2 (3.49 Å), whose exchange takes 1.57 eV.", "The mean distance to the atoms that were nearest to each site goes from 1.98 to 2.20 Å with Y on Ta's site (6 O) and from 2.33 to 2.08 Å with Ta on Y2's site (7 O, which end at 1.96 to 2.20 Å). The distances that shorten by 0.4 Å or more, to under 3.6 Å, are 1 O–Ta from 2.41 to 2.00 Å, 1 O–Y from 2.98 to 2.34 Å, 1 O–Y from 2.98 to 2.58 Å, 1 O–O from 3.08 to 2.62 Å, 1 O–O from 3.24 to 2.65 Å, 2 O–O from 3.25 to 2.76 Å and 1 more, which may include new bonds.", "The crystal's gap in r²SCAN is 4.09 eV, and the swap leaves no level deep in it, and no free electrons or holes.", "A learned potential (PET-OMat) gave DFT its first guesses, and found no other low minimum by pushing the atoms around this pair, leaving aside any in which it goes back. Also relaxed: Ta–Y2 (3.57 Å), 0.03 eV higher; Ta–Y2 (3.94 Å), 0.04 eV higher; Ta–Y2 (3.90 Å), 0.06 eV higher; Ta–Y1 (3.52 Å), 0.72 eV higher. A further pair was relaxed only with that potential, which puts Ta–Y1 (3.98 Å) higher, though it can misrank them."]}, "run_times": {"this_property": ["The learned potential PET-OMat, relaxations of a supercell with an antisite pair (88 atoms, 6 defect positions): 73 s on 16 vCPUs (Intel Xeon).", "r²SCAN relaxation in a fixed cell, 6 runs (88 atoms, 9 k-points): from 1.9 min (5 steps) to 5.6 min (9 steps) on 16 vCPUs (AMD EPYC), summing to 22 min.", "r²SCAN single point, 14 runs (88 atoms): from 55 s (16 k-points) to 3.0 min (9 k-points, spin-polarised) on 16 vCPUs, summing to 26 min.", "r²SCAN single point, 2 runs (22 atoms): 8 s (36 k-points) and 11 s (64 k-points) on 4 vCPUs (AMD EPYC).", "Together these used 13 vCPU-hours.", "Its runs, timed or not, include those on the perfect crystal."]}}